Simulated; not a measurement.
{"formula": "Ca9CdO10", "space_group": "C2/m", "property": "point defect", "of": {"defect": "Ca on Cd's site"}, "method": {"name": "HSE06 supercell at one k-point, with the atoms held where r²SCAN left them after a search in PBEsol, and corrected for its size", "program": "VASP 6.6.1, with our DFT code for the band gap and the permittivities, and pydefect 0.10.1 for the correction"}, "notes": ["An electron that might trap itself beside it wasn't sought. This Ca has its usual valence at a charge of 0, so at −2 the last electrons may be trapped on the host's atoms beside it. Only the nearest neighbours are listed, so longer bonds may be left out.", "The remaining notes are on the crystal's structure and ground state.", "The gap in r²SCAN is typically 20 to 30% too narrow, by our tests."], "caution": "Some of these results are doubtful; see the notes after them.", "structure": {"cell": {"a": 5.859, "b": 16.909, "c": 5.859, "beta": 109.48}, "sites": [["Ca", "2a", 0, 0, 0], ["Ca", "4g", 0, 0.2006, 0], ["Ca", "4g", 0, 0.4008, 0], ["Ca", "4h", 0, 0.0994, 0.5], ["Ca", "4h", 0, 0.301, 0.5], ["Cd", "2d", 0, 0.5, 0.5], ["O", "4i", 0.2477, 0, 0.7522], ["O", "8j", 0.2481, 0.1006, 0.248], ["O", "8j", 0.2501, 0.1998, 0.75]], "relaxed_in": "r²SCAN", "starting_structure": "a guess, made by putting other elements into another crystal's structure, and relaxing or resizing it with learned potentials"}, "values": {"host_band_gap_eV": 5.09, "stable_charges": null, "transition_levels": [{"charges": "0/-2", "above_valence_band_eV": null, "below_conduction_band_eV": null}]}, "ground_state": {"method": "r²SCAN", "program": "our DFT code", "energy_above_hull_meV_per_atom": 0, "magnetic_order": "none"}, "notes_on_the_results": {"notes": ["Charges from +2 to −2 were calculated, in a supercell of 60 atoms whose images lie 9.6 Å apart. There, at one mean-value k-point, away from Γ, VASP relaxed 18 defect structures with PBEsol, and then, with r²SCAN, the best at each charge that the defect held. A relaxation stops, often at its first step in the second functional, once it is predicted to gain under 4 meV more in the first or 8 meV in the second, and that gain is counted. One that runs out of steps may have up to 50 meV left. The size correction (after Kumagai and Oba) uses a static permittivity of 14.3.", "VASP then ran HSE06 on four of the defect's structures and on the perfect cell, with the atoms held. Those are the states that were stable in r²SCAN or might become so, and the hybrid hasn't tested any other charge. The valence-band top is the perfect cell's highest level, moved by r²SCAN's step from its k-point to the true top, and the gap of 5.1 eV is HSE06's by our DFT code.", "The study in r²SCAN has these doubts. At a charge of −2, but for the move of the conduction-band bottom to HSE06's, electrons are bound hardly more deeply than in the perfect crystal, if at all, and may lie on the host. So that charge isn't counted. A hole traps itself beside it by 0.23 eV, and in the perfect crystal by 0.51 eV, so the defect hardly binds it, and the energy and levels at a charge of +1 aren't counted. Whether a charge more negative than 0 is stable isn't known, since that turns on an energy that this method can't give. The hybrid ran only on its structures, so a level beside a charge of +1 and −2 isn't settled here either.", "As the Fermi level rises through the gap, the defect's charge seems to go from 0 to −2. (0/−2) isn't settled, and came out 5.02 eV above the valence-band top and 0.07 eV below the conduction-band bottom. It takes more than one electron at once (negative U), and there the charge −1 lies 0.14 eV higher. No positive state was found to be stable in the gap (though the crossing (+1/0) lies only 0.25 eV inside the valence band).", "Counting from the valence-band top, the study from r²SCAN's energies, in the same gap, has (+1/0) at 0.23 eV; (0/−2) at 4.98 eV. That study's energy at a charge of +1 isn't plain r²SCAN's, whose self-interaction tends to spread a carrier. The trapped hole's energy is taken from its orbital, as calculated in the same structure without that carrier. Not all of that study's levels are settled.", "At a charge of 0, it has 6 O at 2.40 Å, where Cd had 6 O at 2.41 Å. At a charge of −2, it has 6 O at 2.38 to 2.41 Å, where Cd had 6 O at 2.41 Å.", "That near the conduction-band bottom, and at so high a charge, (0/−2) may not lie in the gap at all, given the error of the correction for the cell's size.", "HSE06 often makes so wide a gap too narrow, by a few tenths of an eV or, in the widest, by over 2 eV, so levels may lie further from one edge or both than is given, and one just inside the true gap may be missed."], "on_the_method": {"known_error": "This sort of defect wasn't checked systematically, but donors' levels deeper than 0.1 eV were 0.3 eV from measured ones on average, and anion vacancies' 0.5 eV."}}, "run_times": {"this_property": ["Our DFT code, r²SCAN single point (20 atoms, 40 k-points): 22 s on 4 vCPUs (Intel Xeon).", "Our DFT code, HSE06 single point with band energies (20 atoms, 24 k-points, bands at 4 k-points): 3.2 min on 16 vCPUs (Intel Xeon).", "Our DFT code, r²SCAN single point with band energies (20 atoms, 75 k-points, bands at 4 k-points): 43 s on 4 vCPUs (Intel Xeon).", "Our DFT code, r²SCAN DFPT Γ-point phonons, permittivity and Born charges with their ground state (20 atoms, 40 k-points, further k-points of its own for the field's response): 29 s on 16 vCPUs (AMD EPYC).", "pydefect, finite-size charge corrections, 22 runs: 2 to 5 s each on 4 vCPUs (AMD EPYC), summing to 70 s.", "Its runs, timed or not, include those on the perfect crystal, and the semilocal search for the defect's structures."]}}